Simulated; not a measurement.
{"formula": "NbRuSn", "space_group": "P-62m", "property": "orbital make-up of the electronic states", "method": {"name": "r²SCAN, with Löwdin's projections of the states", "program": "our DFT code", "known_error": "In our tests on 61 crystals, our DFT code and VASP agreed within 0.05 eV on a centre and 1 point on a share nine times in ten, but another choice of orbitals often changes a share by 10 to 60% of itself, and typically moves a centre by 0.1 eV, or by 0.3 for an early metal's d and 0.7 for a metal's p."}, "notes": ["Our DFT code projects the states on free atoms' orbitals, made orthogonal by Löwdin's method, and our own script averages over energy, so counts and shares are approximate.", "A shell's centre is the mean energy of the middle 80% of its filled states, over all its element's atoms, and its marks are the means around their 10% and 90% points. Its count includes its share of the bonds, so a formally empty shell has one too.", "Energies are from the Fermi level, and states are counted down to −12 eV, or −17 for Nb 4d, Sn 5s and Sn 5p. A shell may have gaps between its marks, so its centre is a mean and needn't be a level. Weight in a distant band can pull a mark far out, and the centre too.", "Densities of states are of both spins, and are converged to about 5%, except beside narrow peaks and in dips. Those at the Fermi level are averaged over about 0.1 eV, so beside a steep edge they take in its tail.", "The rest of the states lies in shells that aren't named, such as most elements' outer s, or in no orbital, as between the atoms. Most metals' empty p shells aren't projected on, so their neighbours' counts and shares take in part of that weight.", "These states are calculated without spin–orbit coupling, which would split Sn 5p."], "values": {"filled_shells": {"Nb 4d": {"electrons_per_atom": 4.2, "centre_eV": -2.58, "lower_mark_eV": -5.6, "upper_mark_eV": -0.6}, "Ru 4d": {"electrons_per_atom": 7.4, "centre_eV": -2.62, "lower_mark_eV": -4.6, "upper_mark_eV": -1.1}, "Sn 5s": {"electrons_per_atom": 1.2, "centre_eV": -8.77, "lower_mark_eV": -10.4, "upper_mark_eV": -4.4}, "Sn 5p": {"electrons_per_atom": 2.7, "centre_eV": -3.94, "lower_mark_eV": -6.7, "upper_mark_eV": -1.2}}, "states_at_the_fermi_level_per_eV_per_atom": 0.39, "mean_states_per_eV_per_atom_in_ranges_from_the_fermi_level": {"−1.5 to 0 eV": 0.73, "−0.3 to 0 eV": 0.47, "0 to 0.3 eV": 0.32, "0 to 1.5 eV": 0.91}, "shares_at_the_fermi_level_percent": {"Nb 4d": 48, "Ru 4d": 37, "Sn 5p": 10, "the rest": 4}, "states_at_the_fermi_level_per_eV_per_atom_of_its_element": {"Nb 4d": 0.56, "Ru 4d": 0.43, "Sn 5s": 0.004, "Sn 5p": 0.12}}, "structure": {"cell": {"a": 7.621, "c": 3.084}, "sites": [["Nb", "3f", 0.3722, 0, 0], ["Ru", "1a", 0, 0, 0], ["Ru", "2d", "1/3", "2/3", 0.5], ["Sn", "3g", 0.708, 0, 0.5]], "relaxed_in": "r²SCAN", "starting_structure": "a calculated one from the Alexandria database"}, "ground_state": {"method": "r²SCAN", "program": "our DFT code", "energy_above_hull_meV_per_atom": 101, "magnetic_order": "none"}, "notes_on_the_results": {"notes": ["Within 1.5 eV of the Fermi level the density of states, per eV and atom and averaged over about 0.1 eV, is highest (1.71) at +1.30 eV. Within 1.5 eV of the Fermi level it is lowest (0.28) at −0.75 eV."]}, "run_times": {"this_property": ["Our DFT code, r²SCAN single point with density of states (9 atoms, 432 k-points, 2,100-point k-mesh for the density of states): 19 s on 16 vCPUs (AMD EPYC)."]}}